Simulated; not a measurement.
{"formula": "BaCa2Si3O9", "space_group": "P-1", "property": "point defect", "of": {"defect": "Li on Ca's site", "site": ["Ca", "2i", 0.2749, 0.2208, 0.4891]}, "method": {"name": "r²SCAN supercell at one k-point, searched from several starting structures in PBEsol, corrected for its size, and set against HSE06's band edges", "program": "VASP 6.6.1, with our DFT code for the band edges and the permittivity, and pydefect 0.10.1 for the correction", "known_error": "Twenty-four acceptors' levels were 0.26 eV from measured ones on average, and mostly too deep, and localised holes were up to 0.8 eV too deep; formation energies were 0.5 eV off for Schottky and Frenkel pairs, nearly all in halides, and a like calculation of neutral oxygen vacancies was 0.8 eV off."}, "notes": ["The remaining notes are on the crystal's structure and ground state.", "The gap in r²SCAN is typically 20 to 30% too narrow, by our tests."], "caution": "Some of these results are doubtful; see the notes after them.", "values": {"host_band_gap_eV": 6.51, "stable_charges": [0, -1], "further_charges_may_be_stable": true, "transition_levels": [{"charges": "0/-1", "above_valence_band_eV": 1.71, "below_conduction_band_eV": 4.8, "kind": "hole localised at the defect"}], "formation_energy_with_fermi_level_at_valence_band_top_eV": {"0": 1.66, "-1": 3.36}, "formation_energy_with_fermi_level_in_mid_gap_eV": 0.11, "growth_for_these_energies": {"favours_the_defect": "most", "chemical_potentials_from_elements_at_0_K_eV": {"Li": -3.06, "Ca": -6.16}, "in_equilibrium_with": ["O₂ gas at 1000 K and 1 bar", "solid BaSi₂O₅ from the Materials Project", "solid Li₂SiO₃ from the Materials Project"]}, "unpaired_electrons": {"0": 1, "-1": 0}, "capture_of_a_carrier": {"charge_before": 0, "captures": "electron", "zero_phonon_line_eV": 4.8, "relaxation_energy_eV": 1.46, "mean_phonon_energy_meV": 72, "huang_rhys_factor": 20.4, "classical_barrier_to_nonradiative_capture_eV": 1.91, "emission_peak_if_radiative_eV": 3.34, "emission_width_at_300_K_eV": 0.81}}, "structure": {"cell": {"a": 6.693, "b": 6.759, "c": 9.622, "alpha": 88.28, "beta": 69.79, "gamma": 77.73}, "sites": [["Ba", "2i", 0.1691, 0.4515, 0.1514], ["Ca", "2i", 0.2261, 0.9379, 0.8277], ["Ca", "2i", 0.2749, 0.2208, 0.4891], ["Si", "2i", 0.2306, 0.7351, 0.4809], ["Si", "2i", 0.2917, 0.9413, 0.1951], ["Si", "2i", 0.3766, 0.4036, 0.7764], ["O", "2i", 0.0385, 0.6407, 0.5866], ["O", "2i", 0.138, 0.8618, 0.3548], ["O", "2i", 0.1534, 0.0087, 0.0892], ["O", "2i", 0.2275, 0.601, 0.8755], ["O", "2i", 0.2337, 0.2669, 0.7366], ["O", "2i", 0.337, 0.8729, 0.5557], ["O", "2i", 0.4001, 0.1134, 0.2328], ["O", "2i", 0.4252, 0.5454, 0.3722], ["O", "2i", 0.4826, 0.7298, 0.1242]], "relaxed_in": "r²SCAN", "starting_structure": "a measured one from the Crystallography Open Database"}, "ground_state": {"method": "r²SCAN", "program": "our DFT code", "energy_above_hull_meV_per_atom": 0, "magnetic_order": "none"}, "notes_on_the_results": {"notes": ["Charges from +1 to −1 were calculated, in a supercell of 90 atoms whose images lie 10.5 Å apart. There, at one mean-value k-point, away from Γ, VASP relaxed ten defect structures with PBEsol, and then, with r²SCAN, the best at each charge that the defect held. A relaxation stops, often at its first step in the second functional, once it is predicted to gain under 4 meV more in the first or 8 meV in the second, and that gain is counted. One that runs out of steps may have up to 50 meV left. The size correction (after Kumagai and Oba) uses a static permittivity of 8.8 to 12.1 by axis. Of two sites it is on the one that is lowest at a charge of −1, by 0.30 eV in PBEsol. Its other charges were started only there, and on another site its levels may differ.", "Aligned by the mean electrostatic potential, HSE06's valence-band top lies 0.81 eV below r²SCAN's, and its conduction-band bottom 0.24 eV above r²SCAN's, whose gap is 5.47 eV with the supercell's settings. Unless it is said below, a deep level stays put while those edges move, so its depth changes by that edge's shift.", "At the level (0/−1) the hole is localised on a pair of O that were 2.86 Å apart. Its energy is taken from the orbital that it empties, in the distorted cell with that orbital filled, since r²SCAN would spread it out, and moves with the valence-band top from r²SCAN to HSE06. It isn't known whether the defect can turn positive, since no starting structure put a second hole into the first one's distortion.", "At a charge of −1, it has 4 O at 1.98 to 2.49 Å, where Ca had 7 O at 2.32 to 2.82 Å (of which 3 O are now 3.06 to 3.49 Å away), and lies 0.7 Å off the site. At a charge of 0 the defect has the localised hole. It is shared by two O, which close from 2.86 to 2.36 Å and hold 46% and 39% of its orbital.", "At a charge of 0 the defect can capture an electron from the conduction-band bottom, which frees 4.80 eV. The atoms then move, by 3.2 amu^½ Å in mass-weighted distance, and give 1.46 eV to phonons, so the emission peaks at 3.34 eV. Of that relaxation, 0.41 eV is the correction for the cell's size, mostly for the ions' polarisation beyond it. The motion and its forces are only those within the cell. By the forces that set off that motion, the phonons' mean energy is 72 meV, and so the Huang–Rhys factor is 20. That makes the band 0.76 eV wide at half its height in the cold, and 0.81 eV at 300 K. The two states' parabolas cross 1.9 eV up, which is the classical barrier to capture without light. Any error in HSE06's gap passes into these energies. Stiff modes rule the phonons' mean energy, so the Huang–Rhys factor is a lower bound. In our tests in GaN, this method's emission peaks were 0.15 to 0.9 eV too low.", "By this method a hole also traps itself in the perfect crystal, by 1.13 eV, so no more than the rest of its depth binds it to the defect.", "O₂ is taken as no richer than at 1000 K and 1 bar, and all else is at 0 K. With the Fermi level less than 3.15 eV below the conduction-band bottom its energy is below zero, so it would form until it had pushed the Fermi level back.", "Only the nearest neighbours are listed, so longer bonds may be left out. HSE06 often makes so wide a gap too narrow, by a few tenths of an eV or, in the widest, by over 2 eV, so levels may lie further from one edge or both than is given, and one just inside the true gap may be missed. The edges' error also passes into the formation energies of charged states, and of those with a shallow or localised carrier."]}, "run_times": {"this_property": ["Our DFT code, r²SCAN single point (30 atoms, 24 k-points): 13 s on 4 vCPUs (AMD EPYC).", "Our DFT code, HSE06 single point with band energies (30 atoms, 18 k-points, bands at 3 k-points): 3.0 min on 16 vCPUs (AMD EPYC).", "Our DFT code, r²SCAN single point with band energies (30 atoms, 60 k-points, bands at 4 k-points): 13 s on 16 vCPUs (AMD EPYC).", "Our DFT code, r²SCAN DFPT Γ-point phonons, permittivity and Born charges with their ground state (30 atoms, 24 k-points, further k-points of its own for the field's response): 80 s on 16 vCPUs (AMD EPYC).", "pydefect, finite-size charge corrections, 21 runs: 2 to 4 s each on 4 vCPUs, summing to 51 s.", "Its runs, timed or not, include those on the perfect crystal, and any on an element, but not those behind its hull of competing phases."]}}